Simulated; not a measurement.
{"formula": "Sr4RhZn3", "space_group": "Pmm2", "property": "orbital make-up of the electronic states", "method": {"name": "r²SCAN, with Löwdin's projections of the states", "program": "our DFT code", "known_error": "In our tests on 61 crystals, our DFT code and VASP agreed within 0.05 eV on a centre and 1 point on a share nine times in ten, but another choice of orbitals often changes a share by 10 to 60% of itself, and typically moves a centre by 0.1 eV, or by 0.3 for an early metal's d and 0.7 for a metal's p."}, "notes": ["Our DFT code projects the states on free atoms' orbitals, made orthogonal by Löwdin's method, and our own script averages over energy, so counts and shares are approximate.", "A shell's centre is the mean energy of the middle 80% of its filled states, over all its element's atoms, and its marks are the means around their 10% and 90% points. Its count includes its share of the bonds, so a formally empty shell has one too.", "In our tests against measurement (in arXiv:1505.05245 and arXiv:2007.11150), r²SCAN put the d states of Zn and Cd 1.6 to 3.2 eV too high.", "Energies are from the Fermi level, and states are counted down to −12 eV, or −17 for Zn 3d. A shell may have gaps between its marks, so its centre is a mean and needn't be a level. Weight in a distant band can pull a mark far out, and the centre too.", "Densities of states are of both spins, and are converged to about 5%, except beside narrow peaks and in dips. Those at the Fermi level are averaged over about 0.1 eV, so beside a steep edge they take in its tail.", "The rest of the states lies in shells that aren't named, such as most elements' outer s, or in no orbital, as between the atoms. Most metals' empty p shells aren't projected on, so their neighbours' counts and shares take in part of that weight.", "The empty d shell of Sr is projected on for the shares, and not for the counts.", "The d shell of Sr is wide enough to take in part of the neighbours' states, so its weight at the Fermi level can be too high."], "structure": {"cell": {"a": 4.446, "b": 4.582, "c": 11.69}, "sites": [["Sr", "1a", 0, 0, 0], ["Sr", "1b", 0, 0.5, 0.4675], ["Sr", "1c", 0.5, 0, 0.6971], ["Sr", "1d", 0.5, 0.5, 0.2031], ["Rh", "1a", 0, 0, 0.2901], ["Zn", "1b", 0, 0.5, 0.7896], ["Zn", "1c", 0.5, 0, 0.3913], ["Zn", "1d", 0.5, 0.5, 0.8993]], "relaxed_in": "r²SCAN", "starting_structure": "a calculated one from the Alexandria database"}, "values": {"filled_shells": {"Rh 4d": {"electrons_per_atom": 9.1, "centre_eV": -1.68, "lower_mark_eV": -2.3, "upper_mark_eV": -1.0}, "Zn 3d": {"electrons_per_atom": 10.0, "centre_eV": -7.28, "lower_mark_eV": -7.6, "upper_mark_eV": -7.1}}, "states_at_the_fermi_level_per_eV_per_atom": 0.6, "mean_states_per_eV_per_atom_in_ranges_from_the_fermi_level": {"−1.5 to 0 eV": 0.67, "−0.3 to 0 eV": 0.62, "0 to 0.3 eV": 0.65, "0 to 1.5 eV": 0.8}, "shares_at_the_fermi_level_percent": {"Sr 4d": 55, "Rh 4d": 7, "the rest": 38}, "states_at_the_fermi_level_per_eV_per_atom_of_its_element": {"Sr 4d": 0.66, "Rh 4d": 0.32, "Zn 3d": 0.007}}, "ground_state": {"method": "r²SCAN", "program": "our DFT code", "energy_above_hull_meV_per_atom": 25, "magnetic_order": "none"}, "notes_on_the_results": {"notes": ["Within 1.5 eV of the Fermi level the density of states, per eV and atom and averaged over about 0.1 eV, is highest (1.43) at the lower end of that range. Within 1.5 eV of the Fermi level it is lowest (0.41) at −1.10 eV."]}, "run_times": {"this_property": ["Our DFT code, r²SCAN single point with density of states, 2 runs (8 atoms, 192 k-points, 1,260-point k-mesh for the density of states): 61 to 62 s each on 16 vCPUs (AMD EPYC).", "Of these, the runs added for the analysis of the shells (methods run: r²SCAN) used 17 vCPU-minutes.", "Of these, the runs added for the analysis of the Fermi level (methods run: r²SCAN) used 16 vCPU-minutes.", "A calculation may also rest on runs that weren't added for it."]}}